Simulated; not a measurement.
{"formula": "YMoC2", "space_group": "Pnma", "property": "dilute substitutional solute", "of": {"solute": "O", "on_the_site_of": "C"}, "method": {"name": "r²SCAN supercell, relaxed in a fixed cell and corrected for its strain", "program": "dft", "known_error": "In pure non-magnetic metals, plain r²SCAN missed 22 measured heats of solution by 0.13 eV on average and up to 0.5, 32 changes of volume by 0.6 Å³ and up to 3.8, with transition metals' the worst, and 18 bindings with a vacancy by 0.07 eV and up to 0.2, and all three heats at saturation were 0.3 to 0.7 eV too high; no compound was checked."}, "notes": ["One atom of O took the place of one of C in a supercell of 96 atoms that repeats every 11.4 Å, and the atoms were relaxed in the fixed cell. Each of two unlike sites was calculated.", "An element's sites are numbered in the order in which the structure lists them."], "values": {"replaces": "C", "site": ["C", "4c", 0.1573, 0.25, 0.7526], "heat_of_solution_from_its_element_eV": -4.88, "chemical_potential_of_the_replaced_atom_for_that_heat_from_its_element_eV": 0.0, "heat_of_solution_at_saturation_eV": 0.75, "change_of_volume_Å3_per_solute_atom": -1.0}, "structure": {"cell": {"a": 5.704, "b": 3.394, "c": 10.758}, "sites": [["Y", "4c", 0.0873, 0.25, 0.1378], ["Mo", "4c", 0.4011, 0.25, 0.8897], ["C", "4c", 0.1573, 0.25, 0.7526], ["C", "4c", 0.221, 0.25, 0.4821]], "relaxed_in": "r²SCAN", "starting_structure": "a calculated one from the Materials Project"}, "ground_state": {"method": "r²SCAN", "program": "dft", "energy_above_hull_meV_per_atom": 29, "magnetic_order": "none"}, "notes_on_the_results": {"notes": ["Its heat of solution on C1 is −4.88 eV, counted from O₂ molecules, so dissolving it gives off heat. By these energies the host lies above a mixture of other phases, and so can't grow in equilibrium. The conditions that those would set stand in for its growth, and of them the one that favours the solute most is taken, with a chemical potential, counted from the element at 0 K, of 0.00 eV for C, in equilibrium with elemental C. The heat would be −3.66 eV on C2. At saturation the heat on C1 is 0.75 eV, with chemical potentials, counted from the elements at 0 K, of −5.62 eV for O and 0.00 eV for C, in equilibrium with elemental C, solid Y₂Mo₂C₃ (structure by analogy), solid MoC from the Materials Project and solid Y₂O₃ from the Materials Project. That heat depends on how stable solid Y₂Mo₂C₃ really is, for which only a predicted structure was used. The higher the heat at saturation, the less dissolves there. The other elements' sites weren't calculated, and may be cheaper. The host lies 29 meV per atom above its competing phases of other formulas, and is taken as level with them for the chemical potentials, which is a convention: setting them by the host and some of those phases could move a heat by many times that much.", "With the O on C1, relaxing moves the nearest atoms: 2 Mo by 0.08 to 0.29 Å outwards. The O ends 0.04 Å off the site, and as nearest neighbours has 2 Mo at 2.15 to 2.36 Å and 4 Y at 2.44 to 2.51 Å. By the cell's stress and the host's bulk modulus, each atom of O would shrink the crystal by 1.0 Å³, or 7% of a mean atom's volume. This state has no moments, and no run started with one on the solute.", "On C2 the O would change the volume by −0.5 Å³, and has 3 Mo at 2.25 to 2.53 Å and 3 Y at 2.33 to 2.45 Å.", "No site between the atoms was calculated. Each cell was relaxed again after the O had been pushed 0.3 Å off its place, so that no symmetry could hold it. That gained no more than 0.02 eV. A lower form may still have been missed. Zero-point motion and the entropy of vibrations are left out."]}, "run_times": {"this_property": ["Choice of a supercell: 2 s on 16 vCPUs (AMD EPYC).", "r²SCAN single point, 7 runs: from 8 s (16 atoms, 750 k-points) to 5.9 min (96 atoms, 5×5×5 k-mesh) on 16 vCPUs, summing to 15 min.", "r²SCAN relaxation in a fixed cell, 6 runs (96 atoms, 3×3×3 k-mesh): from 46 s (5 steps) to 5.2 min (6 steps) on 16 vCPUs, summing to 11 min.", "Together these used 6.9 vCPU-hours.", "Its runs, timed or not, include those on the perfect crystal, but not any shared ones behind its elements' energies and its competing phases."]}}